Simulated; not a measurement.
{"formula": "NiZrF6", "space_group": "R-3", "property": "altermagnetism and spin splitting", "method": {"name": "r²SCAN+U (U = 2.4 eV on Ni)", "program": "dft", "known_error": "Its classing of a given order agreed with a second analysis for all 137 antiferromagnets in our tests, so it is as sure as the calculated order and structure."}, "notes": ["The remaining notes are on the crystal's structure and ground state.", "In our tests on five chlorides and bromides, the gap in r²SCAN with a U was up to 1.5 eV too narrow. We have tested no fluoride, whose gap may be several eV too narrow.", "r²SCAN+U can choose the wrong magnetic order, or give one to a crystal that really has none."], "structure": {"cell": {"a": 5.345, "c": 13.961}, "sites": [["Ni", "3a", 0, 0, 0], ["Zr", "3b", 0, 0, 0.5], ["F", "18f", 0.0022, 0.4003, 0.7499]], "relaxed_in": "r²SCAN+U (U = 2.4 eV on Ni)", "starting_structure": "a guess, made by putting other elements into another crystal's structure, and relaxing or resizing it with learned potentials"}, "values": {"is_altermagnet": false, "largest_spin_moment_within_a_sphere_μB": 1.77}, "ground_state": {"method": "r²SCAN+U", "program": "dft", "energy_above_hull_meV_per_atom": 19, "magnetic_order": "antiferromagnetic"}, "notes_on_the_results": {"notes": ["In the calculated order, spins are opposed in 2/3 of the Ni–Ni pairs at 5.34 Å and in 1/3 at 5.58 Å. The real crystal's pattern can be another.", "It isn't an altermagnet, since a translation takes one spin's atoms to the other's, which makes the two spins' bands the same at every k-point. None of the orders that were searched is one."]}}